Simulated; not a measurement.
{"formula": "AuP", "space_group": "Imma", "property": "orbital make-up of the electronic states", "method": {"name": "r²SCAN, with Löwdin's projections of the states", "program": "our DFT code", "known_error": "In our tests on 61 crystals, our DFT code and VASP agreed within 0.05 eV on a centre and 1 point on a share nine times in ten, but another choice of orbitals often changes a share by 10 to 60% of itself, and typically moves a centre by 0.1 eV, or by 0.3 for an early metal's d and 0.7 for a metal's p."}, "notes": ["Our DFT code projects the states on free atoms' orbitals, made orthogonal by Löwdin's method, and our own script averages over energy, so counts and shares are approximate.", "A shell's centre is the mean energy of the middle 80% of its filled states, over all its element's atoms, and its marks are the means around their 10% and 90% points. Its count includes its share of the bonds, so a formally empty shell has one too.", "Energies are from the valence-band top, and states are counted down to −12 eV, or −17 for P 3p. A shell may have gaps between its marks, so its centre is a mean and needn't be a level. Weight in a distant band can pull a mark far out, and the centre too.", "The shares of the highest filled and the lowest empty state are means over any states that are degenerate with them. Those within 0.3 eV can differ, since a flatter band nearby can outweigh that state.", "These states are calculated without spin–orbit coupling, which would split Au 5d."], "caution": "Some of these results are doubtful; see the notes after them.", "structure": {"cell": {"a": 3.28, "b": 8.631, "c": 6.446}, "sites": [["Au", "4a", 0, 0, 0], ["P", "4e", 0, 0.25, 0.136]], "relaxed_in": "r²SCAN", "starting_structure": "a calculated one from the Alexandria database"}, "values": {"filled_shells": {"Au 5d": {"electrons_per_atom": 9.6, "centre_eV": -3.35, "lower_mark_eV": -5.2, "upper_mark_eV": -2.1}, "P 3p": {"electrons_per_atom": 3.5, "centre_eV": -4.16, "lower_mark_eV": -8.7, "upper_mark_eV": -1.1}}, "shares_within_0.3_eV_of_the_valence_band_top_percent": {"P 3p": 38, "Au 5d": 32, "the rest": 29}, "shares_within_0.3_eV_of_the_conduction_band_bottom_percent": {"P 3p": 39, "Au 5d": 9, "the rest": 52}, "shares_of_the_highest_filled_state_percent": {"P 3p": 93, "the rest": 7}, "shares_of_the_lowest_empty_state_percent": {"P 3p": 37, "Au 5d": 9, "the rest": 54}}, "ground_state": {"method": "r²SCAN", "program": "our DFT code", "energy_above_hull_meV_per_atom": 0, "magnetic_order": "none"}, "notes_on_the_results": {"notes": ["The rest of the states lies in shells that aren't named, such as most elements' outer s, or in no orbital, as between the atoms. At the conduction-band bottom it is so large that the named shells are a poor description. Most metals' empty p shells aren't projected on, so their neighbours' counts and shares take in part of that weight.", "The remaining notes are on the crystal's structure and ground state.", "At its size, the gap in r²SCAN is typically 20 to 40% too narrow, by our tests, and can be under half the real one."]}, "run_times": {"this_property": ["Our DFT code, r²SCAN single point with density of states (4 atoms, 10×10×10 k-mesh, 19×19×19 k-mesh for the density of states): 17 s on 16 vCPUs (AMD EPYC)."]}}